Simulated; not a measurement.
{"formula": "CaMn3V4O12", "space_group": "C2/m", "property": "a calculation that gave no result", "of": {"calculation": "a core-hole calculation", "settings": {"element": "O", "functional": "r2scan+u"}}, "method": {"name": "a core-hole calculation in r²SCAN+U, for the crystal as relaxed in r²SCAN+U (U = 1.7 eV on Mn and 1 eV on V)", "program": "dft"}, "notes": ["The remaining notes are on the crystal's structure and ground state.", "r²SCAN+U can choose the wrong magnetic order, or give one to a crystal that really has none.", "With a U, an order of the d orbitals can distort a crystal far more than it really does."], "caution": "The crystal's structure or ground state is in some doubt; see the notes after the results.", "structure": {"cell": {"a": 10.417, "b": 7.455, "c": 7.36, "beta": 134.71}, "sites": [["Ca", "2a", 0, 0, 0], ["Mn", "2b", 0, 0.5, 0], ["Mn", "2c", 0, 0, 0.5], ["Mn", "2d", 0, 0.5, 0.5], ["V", "4e", 0.25, 0.25, 0], ["V", "4f", 0.25, 0.25, 0.5], ["O", "4i", 0.3083, 0, 0.129], ["O", "4i", 0.3106, 0, 0.4937], ["O", "8j", 0.0026, 0.1786, 0.3067], ["O", "8j", 0.1824, 0.3032, 0.1745]], "relaxed_in": "r²SCAN+U (U = 1.7 eV on Mn and 1 eV on V)", "starting_structure": "a calculated one from the Materials Project"}, "ground_state": {"method": "r²SCAN+U", "program": "dft", "energy_above_hull_meV_per_atom": 25, "magnetic_order": "ferromagnetic", "kind_of_order_is_decided_in_this_method": false}, "notes_on_the_results": {"notes": ["The DFT code gave no binding energy, since with the hole the supercell's moments or occupations changed by more than it allows for a hole.", "The remaining notes are on the crystal's structure and ground state.", "The crystal's relaxation began in space group Im-3 with 20 atoms in the primitive cell, and didn't keep that symmetry.", "The crystal comes out as a metal with its U, which suits insulators: a U favours moments, and an order of charges or orbitals that would open a gap can be missed."]}, "run_times": {"this_calculation": ["r²SCAN+U single point (20 atoms, 108 k-points, spin-polarised): 33 s on 16 vCPUs (Intel Xeon).", "r²SCAN+U ΔSCF core-level binding energy from a ground state and a core-hole run, 2 runs (80 atoms, 3×3×3 k-mesh, spin-polarised): 11 to 15 min each on 16 vCPUs.", "r²SCAN+U ΔSCF core-level binding energy from a ground state and a core-hole run, with its final state rejected (80 atoms, 3×3×3 k-mesh, spin-polarised): 20 min on 16 vCPUs (AMD EPYC).", "Together these used 12 vCPU-hours."]}}